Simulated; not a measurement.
{"formula": "Sr4BiSbO", "space_group": "I4mm", "property": "lattice thermal conductivity", "of": {"temperature_K": 600}, "method": {"name": "the phonons' Boltzmann equation with three-phonon, four-phonon and isotope scattering, and wave-like tunnelling between branches, on forces from r²SCAN+rVV10", "program": "The DFT code, phono3py 4.13 and FourPhonon 1.3, with our own scripts for the force constants", "known_error": "In our tests near 300 K, some in PBEsol, crystals that were too anharmonic for this method or had imaginary modes came out at 0.3 to 4 times the measured value."}, "notes": ["Bi and Sb are ordered here on sites with like surroundings, over which a real sample may mix them at random. The conductivity is the ordered model's. Scattering by disorder is left out, so the disordered alloy's may be several times lower, above all where it mixes unlike masses.", "An element's sites are numbered in the order in which the structure lists them.", "Wavevectors q are in the reciprocal axes of the conventional cell.", "The vibrations are calculated without spin–orbit coupling, which can shift them with such heavy atoms.", "The remaining notes are on the crystal's structure and ground state.", "Without spin–orbit coupling, the gap in r²SCAN+rVV10 of a compound of Pb, Bi or Po can be far wider than the real one, as it is in PbTe and Bi₂Te₃.", "With spin–orbit coupling a gap in r²SCAN+rVV10 is usually too narrow, so it needn't be nearer the real one than the gap without."], "caution": "Some of these results are doubtful; see the notes after them.", "structure": {"cell": {"a": 4.967, "c": 17.503}, "sites": [["Sr", "2a", 0, 0, 0], ["Sr", "2a", 0, 0, 0.3391], ["Sr", "4b", 0, 0.5, 0.1612], ["Bi", "2a", 0, 0, 0.8021], ["Sb", "2a", 0, 0, 0.5263], ["O", "2a", 0, 0, 0.1493]], "relaxed_in": "r²SCAN+rVV10", "starting_structure": "a calculated one, made by putting other elements into a structure from the Materials Project or the Crystallography Open Database and relaxing it with the learned potential PET-OMat"}, "values": {"conductivity_W_per_m_K": null}, "ground_state": {"method": "r²SCAN+rVV10", "program": "dft", "energy_above_hull_meV_per_atom": 0, "magnetic_order": "none"}, "notes_on_the_results": {"notes": ["The conductivity isn't settled, since at 600 K the calculated widths of its phonons are on average 8.4% of their frequencies, and we trust this perturbation theory only up to 8%. The fitted force constants give no imaginary phonon.", "The solution itself came to 1.02 W/(m K), as a mean over directions. That and the figures below may be far off, and count as no values. In our tests, crystals that were too anharmonic mostly came out at 0.4 to 0.9 times their measured conductivities, but CuI at 4 times. The force constants were fitted to the forces in 148 randomly displaced supercells, with Born charges found by perturbation theory with r²SCAN.", "By direction, the solution came to 1.21 W/(m K) in the plane of a and b, and 0.65 along c.", "The heat capacity is 1.33 MJ/(m³ K). In displacements as large as classical thermal motion's, the cubic forces are 24% of the harmonic ones. The strongest bonds set that figure, which says little of a loosely held atom. Over all the modes, most of which carry little heat, the phonons' widths are on average 8.4% of their frequencies. Four-phonon collisions make 18% of the scattering of those that carry the heat.", "Half of the heat is carried by phonons below 38 cm⁻¹, and nine tenths below 161, in a spectrum that reaches 389. Half is carried by free paths of over 13 nm, in modes that hold 1.00% of the heat capacity. Half is carried by phonons that are faster than 2.1 km/s, and half by those that live longer than 6.3 ps. These medians follow whichever modes still carry the heat, so more scattering can raise them.", "By frequency, in steps of 50 cm⁻¹ from zero, the shares of the heat are 64, 15, 9, 4, 1, 0 and 4%, with 3% above 350. By branch, counted from the lowest at each wavevector, the first 6 carry 23, 25, 24, 2, 2 and 1%, and the other 15 together 24%.", "These are the 8 modes with the largest shares of the heat on this mesh of 1,350 wavevectors, each with its number of equivalent wavevectors, its frequency, speed and lifetime, and their joint share: branch 1 at q = (1/15, 0, 0), ×4, 10 cm⁻¹, 2.2 km/s, 93 ps, 4.4%; branch 3 at q = (1/15, 0, 0), ×4, 18 cm⁻¹, 3.9 km/s, 26 ps, 4.0%; branch 3 at q = (1/15, 0, 1/3), ×8, 28 cm⁻¹, 3.4 km/s, 15 ps, 4.0%; branch 3 at q = (1/15, 1/15, 1/3), ×8, 32 cm⁻¹, 3.4 km/s, 11 ps, 2.4%; branch 2 at q = (1/15, 0, 1/3), ×8, 18 cm⁻¹, 2.2 km/s, 21 ps, 2.4%; branch 3 at q = (2/15, 1/15, 1/3), ×16, 43 cm⁻¹, 3.1 km/s, 7.0 ps, 2.2%; branch 2 at q = (1/15, 1/15, 1/3), ×8, 20 cm⁻¹, 2.2 km/s, 21 ps, 2.0%; branch 1 at q = (1/15, 1/15, 0), ×4, 14 cm⁻¹, 2.1 km/s, 45 ps, 1.9%. The modes nearest Γ also stand for the longer waves that the mesh misses, so their shares, and those of the lowest frequencies, depend on the mesh. The four-phonon rates are sampled at random, so the lifetime and share of a mode that is scattered mostly that way can be far off.", "It would be 25% higher without four-phonon scattering, the same with one isotope of each element, and 2% lower by relaxation times, which treat every collision as resisting the flow. Tunnelling between modes gives 14% of it, or 0.15 W/(m K), which is left out of the shares of the heat above. Our own correction for the longest sound waves, which phono3py's mesh samples poorly, gives 10% of the conductivity. In grains of 100 nm, whose walls scatter every phonon, it is 0.84 W/(m K), or 82% as much. That includes 0.15 W/(m K) of tunnelling, which was calculated again with the walls' scattering added to the modes' widths. Of the heat in those grains, tunnelling aside, half is carried below 44 cm⁻¹ and nine tenths below 191, and the lowest three branches carry 65%. With tunnelling, the conductivity within such a grain is 1.01 W/(m K) along a, 1.01 along b and 0.50 along c. Tunnelling isn't calculated again for the mean values without four-phonon scattering and with one isotope of each element, but is held at 0.15 W/(m K).", "By the fitted force constants, the lowest optical mode at Γ is 61 cm⁻¹, moving the atoms mostly perpendicular to c, with 46% of its kinetic energy on Bi, 29% on Sr (15% on Sr1) and 24% on Sb; and the lowest mode of the waves that double the cell, at the zone-boundary point q = (0, 0, 1), is 30 cm⁻¹, moving the atoms mostly perpendicular to c, with 44% of its kinetic energy on Sr (28% on Sr3), 37% on Bi and 17% on Sb. Under 40 cm⁻¹ the fit can be off by tens of cm⁻¹, and can hide a weak instability. A mode can be low because its atoms are heavy, so these shares needn't show which atom is held most loosely.", "At 600 K its phonons are strongly damped. Heat then also shifts their frequencies, which is left out, and can change the value by a third or more.", "A separate calculation of its harmonic spectrum, by frozen waves, found no imaginary mode at its own wavevectors."]}, "run_times": {"this_property": ["Drawing of randomly displaced supercells: 1 s on 4 vCPUs (AMD EPYC).", "r²SCAN+rVV10 single point, 120 runs: from 8 s (28 atoms, 2×2×2 k-mesh) to 27 s (35 atoms, 12 k-points) on 16 vCPUs, summing to 27 min.", "r²SCAN+rVV10 single point, 32 runs (21 atoms, 12 k-points): 21 to 31 s each on 4 vCPUs (AMD EPYC), summing to 13 min.", "r²SCAN DFPT permittivity and Born charges with their ground state (7 atoms, 100 k-points, 600-point k-mesh for the density and further k-points of its own for the field's response): 56 s on 16 vCPUs (AMD EPYC).", "phono3py and FourPhonon, phonon Boltzmann transport with three-phonon scattering and randomly sampled four-phonon processes, after a fit of force constants to given forces (7 atoms, 1,350 three-phonon q-points): 3.5 min on 16 vCPUs (Intel Xeon).", "Together these used 9.2 vCPU-hours."]}}